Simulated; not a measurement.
{"formula": "K4Ni(N3)6·2H2O", "space_group": "P-1", "property": "refractive index and optical absorption", "method": {"name": "r²SCAN by independent particles, moved to HSE06's gap, without excitons, local fields, phonons or spin–orbit coupling", "program": "dft", "known_error": "We have no test on magnets, and in our tests on 54 other crystals with direct gaps over 1.2 eV, it missed the refractive index measured below the gap by 3% on average."}, "notes": ["In a magnet one shift for all transitions is crude, and those within an ion's own shell, which colour many such crystals, are missing.", "The onsets share the error of HSE06's gap. In our tests on 44 magnetic insulators of 3d metals, HSE06 missed the measured gap, mostly an edge of absorption, by 0.7 eV on average, and was usually too wide.", "Coordinates of k are in the reciprocal axes of the conventional cell.", "The remaining notes are on the crystal's structure and ground state.", "r²SCAN makes azides too stable beside N₂. So an azide can seem stable though the real one would release energy by giving off N₂.", "r²SCAN can choose the wrong magnetic order, or give one to a crystal that really has none."], "caution": "The crystal's structure or ground state is in some doubt; see the notes after the results.", "structure": {"cell": {"a": 6.457, "b": 11.038, "c": 11.203, "alpha": 79.82, "beta": 89.09, "gamma": 83.57}, "sites": [["K", "2i", 0.1618, 0.01, 0.364], ["K", "2i", 0.2167, 0.9886, 0.8694], ["K", "2i", 0.2304, 0.5929, 0.0684], ["K", "2i", 0.2631, 0.4138, 0.429], ["Ni", "2i", 0.265, 0.4954, 0.7473], ["O", "2i", 0.2312, 0.9965, 0.1182], ["O", "2i", 0.2632, 0.0014, 0.6088], ["N", "2i", 0.0078, 0.6916, 0.8217], ["N", "2i", 0.0125, 0.4032, 0.2105], ["N", "2i", 0.0297, 0.7833, 0.8547], ["N", "2i", 0.0306, 0.2995, 0.7217], ["N", "2i", 0.019, 0.7903, 0.22], ["N", "2i", 0.0463, 0.7855, 0.5313], ["N", "2i", 0.0791, 0.3922, 0.6627], ["N", "2i", 0.1687, 0.6993, 0.5556], ["N", "2i", 0.2452, 0.3793, 0.9217], ["N", "2i", 0.2921, 0.6103, 0.5797], ["N", "2i", 0.3462, 0.2828, 0.9469], ["N", "2i", 0.4489, 0.1872, 0.9726], ["N", "2i", 0.4496, 0.6071, 0.8297], ["N", "2i", 0.4581, 0.2032, 0.276], ["N", "2i", 0.464, 0.6174, 0.2868], ["N", "2i", 0.4795, 0.7138, 0.3161], ["N", "2i", 0.4942, 0.703, 0.7764], ["N", "2i", 0.4924, 0.8088, 0.3454], ["H", "2i", 0.3061, 0.0673, 0.0869], ["H", "2i", 0.3356, 0.073, 0.6141], ["H", "2i", 0.3293, 0.9228, 0.1218], ["H", "2i", 0.3612, 0.9285, 0.6376]], "relaxed_in": "r²SCAN", "starting_structure": "a calculated one from the Materials Cloud three-dimensional crystals database, as copied in the data set Massive Atomic Diversity"}, "values": {"refractive_index_at_long_wavelengths": 1.75, "electronic_permittivity": 3.07, "refractive_index_at_589_nm": 1.79, "refractive_index_at_589_nm_by_polarisation": {"at 7° from c": 1.59, "at 7° from a": 1.62, "perpendicular to the ac plane": 2.12}, "birefringence_at_long_wavelengths": 0.492, "birefringence_at_589_nm": 0.536, "abbe_number": 27, "onset_of_direct_absorption_at_1_per_μm_eV": 4.47, "onset_above_band_gap_eV": 0.45, "onset_of_direct_absorption_at_10_per_μm_eV": 4.75, "direct_absorption_at_589_nm_per_μm": 0, "efficiency_of_an_ideal_solar_cell_0.5_μm_thick_by_direct_absorption_percent": 0.0}, "ground_state": {"method": "r²SCAN", "program": "dft", "energy_above_hull_meV_per_atom": 188, "magnetic_order": "antiferromagnetic", "kind_of_order_is_decided_in_this_method": false}, "notes_on_the_results": {"notes": ["Every transition is moved up by 1.66 eV, which makes the least direct gap 4.03 eV, as in HSE06. That is also its band gap.", "The transition across r²SCAN's least direct gap, at the zone-boundary point k = (0, 0, 0.5), is forbidden or nearly so: its Kane energy 2|p|²/m is under 0.01 eV. The first transition at that point whose mean Kane energy is 1 eV or more lies 2.56 eV higher.", "Direct absorption that is under 1 per μm, but can still matter in a thick piece, begins at the least direct gap of 4.03 eV.", "Some polarisation reaches 1 per μm at 4.12 eV, and at 4.74 eV all of them do, a spread of 0.62 eV. The first polarisation lies at 40° from c and the last at 42° from a, 56° apart. In between, the strongest absorption falls back to 0.17 per μm, at 4.28 eV.", "Up to 11 eV, the mean ε₂, smoothed by 0.1 eV, has peaks of 2.3 at 5.2 eV and 7.5 at 7.4 eV.", "The remaining notes are on the crystal's structure and ground state.", "The magnetic order is undecided, since the lowest states are too close to rank with confidence.", "The gap depends on the order: in r²SCAN and on the same k-points, another state, with a net moment of 2.0 μB per formula unit, has a gap that is 0.05 eV narrower.", "Without a U, the gap in r²SCAN of a compound with moments on an open d shell can be several times too narrow."]}, "run_times": {"this_property": ["HSE06 single point with band energies (58 atoms, 12 k-points, bands at 4 k-points, spin-polarised): 3.4 min on 32 vCPUs (Intel Xeon).", "r²SCAN single point with independent-particle optics (58 atoms, 54 k-points, 339 bands, k·p interpolation between the k-points, spin-polarised): 7.3 min on 16 vCPUs (AMD EPYC).", "r²SCAN single point with independent-particle optics (58 atoms, 54 k-points, 1 k-point for the optics, 91 empty bands, spin-polarised): 6.2 min on 16 vCPUs (AMD EPYC).", "Together these used 5.4 vCPU-hours."]}}